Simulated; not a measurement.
{"formula": "MgPd4Ga3", "space_group": "R-3m", "property": "electric field gradients and quadrupole couplings", "method": {"name": "r²SCAN", "program": "our DFT code", "known_error": "In our tests on 74 crystals, 83 quadrupole couplings of various elements lay typically 10% from the measured ones, and within 25% four times in five, though small ones can be far off."}, "notes": ["The gradients are for atoms at rest. Vzz is the tensor's principal value of largest size. A coupling is the size of eQVzz/h, for the isotope's tabulated quadrupole moment Q (Stone, IAEA, INDC(NDS)-0833, 2021). A site's number counts its element's sites in the structure's order."], "caution": "Some of these results are doubtful; see the notes after them.", "values": {"sites": {"Mg": {"Vzz_1e21_V_per_m2": -0.03}, "Pd1": {"Vzz_1e21_V_per_m2": 1.32, "asymmetry": 0.0, "isotope": "105Pd", "quadrupole_coupling_size_MHz": 21.0, "highest_NQR_line_MHz": 6.3}, "Pd2": {"Vzz_1e21_V_per_m2": null}, "Ga1": {"Vzz_1e21_V_per_m2": -1.98, "asymmetry": 0.0, "Vzz_axis": "along c (towards a neighbouring Pd)", "isotope": "69Ga", "quadrupole_coupling_size_MHz": 8.19, "highest_NQR_line_MHz": 4.1}, "Ga2": {"Vzz_1e21_V_per_m2": 1.39, "asymmetry": 0.0, "Vzz_axis": "along c (towards a neighbouring Pd)", "isotope": "69Ga", "quadrupole_coupling_size_MHz": 5.76, "highest_NQR_line_MHz": 2.88}}}, "structure": {"cell": {"a": 4.372, "c": 21.38}, "sites": [["Mg", "3a", 0, 0, 0], ["Pd", "6c", 0, 0, 0.1297], ["Pd", "6c", 0, 0, 0.3816], ["Ga", "3b", 0, 0, 0.5], ["Ga", "6c", 0, 0, 0.2552]], "relaxed_in": "r²SCAN", "starting_structure": "a calculated one from the Alexandria database"}, "ground_state": {"method": "r²SCAN", "program": "our DFT code", "energy_above_hull_meV_per_atom": 31, "magnetic_order": "none"}, "notes_on_the_results": {"notes": ["In 10²¹ V/m², Vzz comes out as +0.04 (asymmetry 0.00) at Pd2. That isn't given as a value, since it changes much with the k-points.", "By Löwdin's projections, Ga1's p orbital along the axis of Vzz holds 0.76 electrons, and the two across it 0.74 each on average; Ga2's p orbital along the axis of Vzz holds 0.81 electrons, and the two across it 0.84 each on average. These counts move charge from anions to cations, so they compare only between sites with like neighbours, and to about 0.03 electron. In our tests an imbalance of under 0.2 electron followed the gradient poorly.", "The gradient at Pd1 is what is left of large parts that cancel. In our repeats of gradients over 0.3 × 10²¹ V/m² that passed our other checks, our DFT code's and VASP's sizes differed by over a quarter at 3 of 36 sites of Pd and 12 of 55 of Pt.", "At Mg and Pd1, a coarser mesh of k-points may change the gradient by up to a quarter, or by 0.04 × 10²¹ V/m² where it is small.", "At Mg the asymmetry comes out as 0.00, and 25Mg's coupling and highest NQR line as 0.142 and 0.043 MHz. Only Vzz is given as a value, and it shows only that the gradient is near zero, since in a metal so small a one may be mostly the k-mesh's noise.", "The remaining notes are on the crystal's structure and ground state.", "Another structure of this formula, one built by analogy with a form of Pd₄Ga₃Al, in space group R3, lies 18 meV per atom below the crystal."]}, "run_times": {"this_property": ["Our DFT code, r²SCAN single point with electric field gradients, 2 runs (8 atoms): 13 s (1,728 k-points) and 17 s (4,000 k-points) on 16 vCPUs.", "Our DFT code, r²SCAN single point (8 atoms, 864 k-points): 22 s on 4 vCPUs (AMD EPYC).", "Together these used 9.5 vCPU-minutes."]}}